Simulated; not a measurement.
{"formula": "Y3Mg3Ni2", "space_group": "C2/m", "property": "plasma frequency and Fermi velocity", "method": {"name": "r²SCAN", "program": "The DFT code and BoltzTraP2 26.3.1", "known_error": "In our tests on 28 metals, its plasma frequencies missed the measured ones by 13% in the median and were mostly too high, most of all in the magnets Fe and FeSn, at 1.7 and 2.6 times the measured."}, "notes": ["BoltzTraP2 interpolated the bands from 7082 irreducible k-points. The sums over the Fermi surface are at 300 K, without spin–orbit coupling. The plasma frequency is Drude's, unscreened. All electrons are taken to have one mean free path λ, which isn't calculated. Correlations that make electrons heavier are left out."], "values": {"plasma_frequency_eV": 3.05, "rms_fermi_velocity_1e5_m_per_s": 3.23, "resistivity_times_mean_free_path_1e-16_ohm_m2": 18.4, "lowest_plasma_frequency_eV": 2.66, "highest_plasma_frequency_eV": 3.31, "resistivity_times_mean_free_path_along_best_axis_1e-16_ohm_m2": 16.4, "resistivity_times_mean_free_path_along_worst_axis_1e-16_ohm_m2": 23.8}, "structure": {"cell": {"a": 17.616, "b": 4.108, "c": 5.148, "beta": 100.43}, "sites": [["Y", "2a", 0, 0, 0], ["Y", "4i", 0.1704, 0, 0.5942], ["Mg", "2d", 0, 0.5, 0.5], ["Mg", "4i", 0.3586, 0, 0.9225], ["Ni", "4i", 0.2325, 0, 0.1229]], "relaxed_in": "r²SCAN", "starting_structure": "a calculated one from the Alexandria database"}, "ground_state": {"method": "r²SCAN", "program": "dft", "energy_above_hull_meV_per_atom": 56, "magnetic_order": "none"}, "notes_on_the_results": {"notes": ["The plasma frequency is 3.31 eV along b, 3.14 along a and 2.66 normal to the ab plane, with a root mean square of 3.05. On their own k-mesh, these sums have 0.78 states per eV and atom at the Fermi level.", "The resistivity times λ is 16.4 × 10⁻¹⁶ Ω m² along b, 16.6 at 3° from the normal to the bc plane and 23.8 at 3° from c, with a harmonic mean of 18.4."]}, "run_times": {"this_property": ["r²SCAN single point with band energies, 13 runs (8 atoms, 240 k-points): from 9 s (bands at 112 k-points) to 31 s (bands at 1,771 k-points) on 16 vCPUs (AMD EPYC), summing to 4.4 min.", "BoltzTraP2, band interpolation and Boltzmann transport, 4 runs (8 atoms, 7 bands): from 3 s (112 irreducible k-points) to 29 s (2,341 irreducible k-points) on 4 vCPUs (AMD EPYC), summing to 40 s.", "BoltzTraP2, band interpolation and Boltzmann transport (8 atoms, 7 bands, 7,082 irreducible k-points): 2.3 min on 32 vCPUs (AMD EPYC).", "Together these used 2.4 vCPU-hours."]}}